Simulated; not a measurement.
{"formula": "MnPd2O6", "space_group": "Pnnm", "property": "band gap", "method": {"name": "HSE06, without phonons or spin–orbit coupling", "program": "dft", "known_error": "In our tests on 44 magnetic insulators of 3d metals, HSE06 missed the measured gap, mostly an edge of absorption, by 0.7 eV on average, and was usually too wide."}, "notes": ["Whether the gap is direct is judged in the zone of the magnetic cell, which is twice as large as the crystal's primitive cell and folds its bands.", "HSE06 can hold up moments and open a false gap in a compound that is really a metal, as many with one d electron or a mixed valence are.", "The remaining notes are on the crystal's structure and ground state.", "r²SCAN can choose the wrong magnetic order, or give one to a crystal that really has none."], "values": {"band_gap_eV": 1.34, "gap_type": "direct", "least_direct_gap_eV": 1.34}, "structure": {"cell": {"a": 4.383, "b": 4.546, "c": 9.039}, "sites": [["Mn", "2a", 0, 0, 0], ["Pd", "4e", 0, 0, 0.333], ["O", "4g", 0.26, 0.3357, 0], ["O", "8h", 0.2276, 0.8468, 0.1595]], "relaxed_in": "r²SCAN", "starting_structure": "a calculated one from the Alexandria database"}, "ground_state": {"method": "r²SCAN", "program": "dft", "energy_above_hull_meV_per_atom": 22, "band_gap_eV": 0.37, "magnetic_order": "antiferromagnetic"}, "notes_on_the_results": {"notes": ["The remaining notes are on the crystal's structure and ground state.", "The crystal's relaxation began in space group P4_2/mnm with 18 atoms in the primitive cell, and didn't keep that symmetry."]}, "run_times": {"this_property": ["HSE06 single point with band energies (36 atoms, 45 k-points, bands at 11 k-points, spin-polarised): 3.4 min on 32 vCPUs (Intel Xeon)."]}}